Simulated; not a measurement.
{"subject": "a clean grain boundary", "material": "Al (fcc)", "boundary": "Σ53 (6-41)[11-2] symmetric tilt boundary", "method": "Plane-wave PAW DFT in our DFT code, at 0 K, without vibrations or spin–orbit coupling. The cell is a periodic bicrystal of 100 atoms, with two equivalent boundaries about 14 Å apart. r²SCAN relaxed its atoms (to 0.01 eV/Å, from a shaken start in place of the program's test for saddles) and its third vector, with the other two held at r²SCAN's bulk lattice. The boundary's energy is the bicrystal's excess over the perfect crystal, on the same k-points in the plane. The work of separation is the energy to part one boundary into two faces in the same repeat, so it has no plastic work and no larger reconstruction. The faces are as the cut leaves them, and may keep part of the boundary. r²SCAN relaxed the faces on a coarser mesh, and their energy is on the bicrystal's. The values in PBEsol and RPBE are single points on r²SCAN's structures, scaled evenly to each method's own bulk volume. The bicrystal's mesh has 60 k-points, a Gaussian smearing of 0.15 eV is extrapolated to none, and the smooth cutoff's middle is 450 eV in r²SCAN, 450 eV in PBEsol and 450 eV in RPBE. The search for lower electronic states was on for these energies.", "search": "Potentials only proposed the structures. 1,071 trials, many with annealing, varied the grains' slide and the boundary's number of atoms, in repeats of up to 2 coincidence cells. Most ran on the learned potential NEP89, and the learned potential PET-MAD ranked the best. The first two searches, which were independent, ended on the same energy. r²SCAN relaxed 5 candidates, and this is the lowest that ended soundly, or the simplest within 0.003 J/m² plus 0.7% of it. The cut is the weakest that the potential found among 78 flat and wavy ones.", "lab_check": "This sort missed its lab check, of clean boundaries in metals. The median of three of our higher-energy boundaries stood for a polycrystal. The energies were measured hot, and ours are at 0 K. Works of separation are unchecked.", "our_tests": "These are of samples from all our crystals. Of 62 boundaries searched again, about three times as long and from other seeds, 4 fell by 3 to 5% in energy and no other by over 1%. In 30, grains 1.7 times as thick changed the energy by 1.3% on average (at most 6.5%), and the excess volume by 0.03 Å (10% of its mean). Relaxing 13 again, with no symmetry and the program's own tolerances and test for saddles, left 12 within 0.5%, while one grain of the other transformed. On six, VASP's r²SCAN was within 3% of our DFT code's in the work of separation, and in the energy within 4%, or 0.003 J/m² for a twin of 0.02.", "geometry": {"relation": "The upper grain is the lower one turned by 180° about the boundary's normal.", "disorientation_deg": 27.5, "lower_grain's_directions": {"x": "[11-2]", "y": "[7 13 10]"}, "r²SCAN_lattice_constants_A": [3.995, 3.995, 3.995], "in_series": ["symmetric tilt about [11-2], at 27.5° (the tilt angle, which is 0° on (1-10))"]}, "boundary_energy_J_m2": {"r²SCAN": 0.615, "PBEsol": 0.506, "RPBE": 0.455}, "work_of_separation_J_m2": {"r²SCAN": 1.65, "PBEsol": 1.84, "RPBE": 1.38}, "agreement": "The methods agree on the sign of the boundary's energy, and span 26% of r²SCAN's value. The methods agree on the sign of the work of separation, and span 28% of r²SCAN's value.", "r²SCAN_plain_faces": {"about": "r²SCAN relaxed the perfect crystal's slab, 14 Å thick or more and in its smallest repeat, at the flat cut on this plane that the potential found weakest. Where the grains' planes differ, it's the mean of their two slabs. The work to those faces is the work of that cleaving less the boundary's energy.", "work_of_cleaving_the_perfect_crystal_J_m2": 2.26, "work_of_separation_to_those_faces_J_m2": 1.64}, "r²SCAN_form": {"about": "A bond joins atoms within 3.41 Å. An atom is disturbed if its nearest shells, of twelve or more atoms, lie, as a root mean square, over a tenth of the shortest bond from their places in either grain. A hole's radius is the distance from its middle to the nearest nucleus. Counts are for one boundary.", "excess_volume_A3_per_A2": 0.38, "repeat_in_coincidence_cells": 1, "repeat's_area_A2": 58.1, "the_boundary's_plane_is": "a mirror", "disturbed_atoms_per_nm2": 29.3, "net_bonds_missing_per_nm2": 12.1, "bonds_cut_in_separation_per_nm2": 46.5, "shortest_distances_A": {"bicrystal": {"Al–Al": 2.58}, "bulk": {"Al–Al": 2.82}}, "roomiest_hole's_radius_A": {"bicrystal": 2.14, "bulk": 2.0}}, "r²SCAN_sites": {"about": "The 12 most disturbed of the boundary's unlike sites, and then the bulk's.", "columns": ["element", "height_over_the_boundary_A", "in_each_repeat", "bonds", "shortest_bond_A", "mean_bond_A", "voronoi_volume_A3"], "rows": [["Al", 0.0, 1, 10, 2.71, 2.78, 16.5], ["Al", 0.0, 1, 10, 2.62, 2.74, 15.7], ["Al", 0.0, 1, 12, 2.75, 3.03, 19.2], ["Al", 0.0, 1, 12, 2.72, 2.97, 18.3], ["Al", 0.0, 1, 12, 2.82, 2.88, 16.9], ["Al", 1.34, 2, 11, 2.67, 2.81, 16.2], ["Al", 1.29, 2, 11, 2.58, 2.78, 15.7], ["Al", 1.79, 2, 11, 2.74, 2.91, 18.1], ["Al", 1.67, 2, 12, 2.73, 2.92, 17.5], ["Al", 1.47, 2, 12, 2.74, 2.86, 16.5], ["Al", 2.58, 2, 11, 2.62, 2.79, 15.8], ["Al", 2.66, 2, 11, 2.71, 2.8, 16.2], ["Al", "bulk", null, 12, 2.82, 2.82, 15.9]]}, "r²SCAN_other_forms": [{"repeat_in_coincidence_cells": 2, "boundary_energy_J_m2": 0.651, "excess_volume_A3_per_A2": 0.41}, {"repeat_in_coincidence_cells": 1, "boundary_energy_J_m2": 0.693, "excess_volume_A3_per_A2": 0.44}], "r²SCAN_structure": {"about": "The relaxed bicrystal, in Cartesian Å. One boundary lies at z = 14.10, and the other at about 0.", "cell": [[4.892, 0.0, 0.0], [-1.631, 11.872, 0.0], [0.0, 0.0, 28.204]], "atoms": ["Al 3.50 9.70 0.00", "Al 1.01 2.61 0.00", "Al 1.64 7.45 0.00", "Al 4.05 0.36 0.00", "Al -0.06 5.12 0.00", "Al 2.40 4.97 1.29", "Al 1.61 0.16 1.34", "Al -0.82 7.31 1.47", "Al 3.37 2.45 1.67", "Al 0.93 9.51 1.79", "Al -0.02 4.67 2.58", "Al 2.45 11.73 2.66", "Al 1.62 7.00 2.90", "Al 0.87 2.13 3.13", "Al 3.30 9.21 3.32", "Al 2.44 4.34 3.88", "Al 0.01 11.41 4.02", "Al -0.83 6.64 4.29", "Al 3.29 1.79 4.54", "Al 0.83 8.88 4.76", "Al 0.00 4.01 5.22", "Al 2.45 11.09 5.40", "Al 1.63 6.29 5.67", "Al 0.83 1.45 5.93", "Al 3.26 8.54 6.15", "Al 2.45 3.67 6.58", "Al -0.01 10.76 6.78", "Al -0.82 5.94 7.05", "Al 3.27 1.12 7.32", "Al 0.81 8.20 7.53", "Al 0.00 3.33 7.95", "Al 2.43 10.42 8.17", "Al 1.64 5.58 8.43", "Al 0.81 0.79 8.71", "Al 3.26 7.87 8.88", "Al 2.43 2.99 9.35", "Al -0.03 10.09 9.57", "Al 4.09 5.23 9.81", "Al 3.26 0.46 10.08", "Al 0.82 7.54 10.22", "Al -0.04 2.66 10.78", "Al 2.39 9.74 10.97", "Al 1.64 4.87 11.20", "Al 0.82 0.14 11.44", "Al 3.28 7.20 11.53", "Al 2.33 2.37 12.31", "Al -0.10 9.42 12.43", "Al 4.09 4.57 12.63", "Al 1.65 11.71 12.77", "Al 0.86 6.90 12.81", "Al -0.24 2.18 14.10", "Al 2.25 9.26 14.10", "Al 1.62 4.42 14.10", "Al -0.79 11.51 14.10", "Al 3.32 6.76 14.10", "Al 0.86 6.90 15.39", "Al 1.65 11.71 15.44", "Al 4.09 4.57 15.57", "Al -0.10 9.42 15.77", "Al 2.33 2.37 15.89", "Al 3.28 7.20 16.68", "Al 0.82 0.14 16.76", "Al 1.64 4.87 17.00", "Al 2.39 9.74 17.23", "Al -0.04 2.66 17.42", "Al 0.82 7.54 17.99", "Al 3.26 0.46 18.12", "Al 4.09 5.23 18.39", "Al -0.03 10.09 18.64", "Al 2.43 2.99 18.86", "Al 3.26 7.87 19.32", "Al 0.81 0.79 19.50", "Al 1.64 5.58 19.77", "Al 2.43 10.42 20.03", "Al 0.00 3.33 20.25", "Al 0.81 8.20 20.68", "Al 3.27 1.12 20.88", "Al -0.82 5.94 21.15", "Al -0.01 10.76 21.42", "Al 2.45 3.67 21.63", "Al 3.26 8.54 22.05", "Al 0.83 1.45 22.28", "Al 1.63 6.29 22.53", "Al 2.45 11.09 22.81", "Al 0.00 4.01 22.98", "Al 0.83 8.88 23.45", "Al 3.29 1.79 23.67", "Al -0.83 6.64 23.91", "Al 0.01 11.41 24.19", "Al 2.44 4.34 24.32", "Al 3.30 9.21 24.89", "Al 0.87 2.13 25.08", "Al 1.62 7.00 25.31", "Al 2.45 11.73 25.54", "Al -0.02 4.67 25.63", "Al 0.93 9.51 26.42", "Al 3.37 2.45 26.53", "Al -0.82 7.31 26.74", "Al 1.61 0.16 26.87", "Al 2.40 4.97 26.91"]}, "run_times": ["search for the boundary's low forms, on the learned potential NEP89 (in LAMMPS) and the learned potential PET-MAD, 2 runs: 408 to 528 s each on 16 vCPUs (AMD EPYC, Intel Xeon).", "r²SCAN relaxation of the bulk, in our DFT code (1 atoms): 8 s on 16 vCPUs (AMD EPYC).", "r²SCAN relaxation of one form of the boundary, with single points of it and of the perfect crystal, in our DFT code, 3 runs (100 to 102 atoms): 107 to 447 s each on 16 vCPUs (AMD EPYC, Intel Xeon, Intel Xeon 6975P-C).", "r²SCAN relaxation of one form of the boundary, with single points of it and of the perfect crystal, in our DFT code, 2 runs (198 atoms): 183 to 384 s each on 32 vCPUs (AMD EPYC 9755, Intel Xeon).", "r²SCAN single points of the bicrystal and the perfect crystal, in our DFT code, 3 runs (100 to 198 atoms): 113 to 424 s each on 32 vCPUs (AMD EPYC 9755, Intel Xeon).", "search for the weakest cut, on the learned potential PET-MAD (100 atoms): 87 s on 16 vCPUs (Intel Xeon).", "r²SCAN relaxation and single point of the cleaved cell, in our DFT code (100 atoms): 277 s on 32 vCPUs (AMD EPYC 9755).", "PBEsol relaxation of the bulk, in our DFT code (1 atoms): 8 s on 16 vCPUs (AMD EPYC).", "PBEsol single points of the bicrystal and the perfect crystal, in our DFT code (100 atoms): 127 s on 16 vCPUs (Intel Xeon 6975P-C).", "PBEsol single point of the cleaved cell, in our DFT code (100 atoms): 11 s on one H100.", "RPBE relaxation of the bulk, in our DFT code (1 atoms): 9 s on 16 vCPUs (AMD EPYC).", "RPBE single points of the bicrystal and the perfect crystal, in our DFT code (100 atoms): 190 s on 16 vCPUs (AMD EPYC 9755).", "RPBE single point of the cleaved cell, in our DFT code (100 atoms): 12 s on one H100.", "search for the perfect crystal's weakest flat cut, on the learned potential PET-MAD (52 atoms): 27 s on 8 vCPUs (AMD EPYC).", "r²SCAN relaxation and single point of the cleaved cell, in our DFT code (52 atoms): 79 s on 16 vCPUs (AMD EPYC)."]}